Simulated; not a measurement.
{"formula": "MnSc2TiO6", "space_group": "R3", "property": "refractive index and optical absorption", "method": {"name": "r²SCAN+U by independent particles, moved to HSE06's gap, without excitons, local fields, phonons or spin–orbit coupling", "program": "dft", "known_error": "We have no test on magnets, and in our tests on 54 other crystals with direct gaps over 1.2 eV, it missed the refractive index measured below the gap by 3% on average."}, "notes": ["In a magnet one shift for all transitions is crude, and those within an ion's own shell, which colour many such crystals, are missing.", "The onsets share the error of HSE06's gap. In our tests on 44 magnetic insulators of 3d metals, HSE06 missed the measured gap, mostly an edge of absorption, by 0.7 eV on average, and was usually too wide.", "The remaining notes are on the crystal's structure and ground state.", "In our tests on oxides of divalent Mn or Ni, the gap in r²SCAN with a U was mostly too narrow, by up to 1.8 eV.", "r²SCAN+U can choose the wrong magnetic order, or give one to a crystal that really has none."], "structure": {"cell": {"a": 5.263, "c": 14.14}, "sites": [["Mn", "3a", 0, 0, 0], ["Sc", "3a", 0, 0, 0.2172], ["Sc", "3a", 0, 0, 0.7179], ["Ti", "3a", 0, 0, 0.5105], ["O", "9b", 0.0039, 0.3607, 0.7838], ["O", "9b", 0.0504, 0.6758, 0.2773]], "relaxed_in": "r²SCAN+U (U = 1.7 eV on Mn and 1.4 eV on Ti)", "starting_structure": "a calculated one from the Alexandria database"}, "values": {"refractive_index_at_long_wavelengths": 2.13, "electronic_permittivity": 4.54, "refractive_index_at_589_nm": 2.2, "refractive_index_at_589_nm_by_polarisation": {"across c": 2.22, "along c": 2.16}, "birefringence_at_long_wavelengths": 0.06, "birefringence_at_589_nm": 0.064, "abbe_number": 21, "onset_of_direct_absorption_at_1_per_μm_eV": 3.71, "onset_above_band_gap_eV": 0.0, "onset_of_direct_absorption_at_10_per_μm_eV": 3.82, "direct_absorption_at_589_nm_per_μm": 0, "efficiency_of_an_ideal_solar_cell_0.5_μm_thick_by_direct_absorption_percent": 0.5}, "ground_state": {"method": "r²SCAN+U", "program": "dft", "energy_above_hull_meV_per_atom": 30, "magnetic_order": "antiferromagnetic"}, "notes_on_the_results": {"notes": ["Every transition is moved up by 1.00 eV, which makes the least direct gap 3.70 eV, as in HSE06. That is also its band gap.", "The transition across r²SCAN+U's least direct gap is weak: its Kane energy 2|p|²/m is 0.04 eV, as a mean over polarisations. The first transition at that point whose mean Kane energy is 1 eV or more lies 2.29 eV higher.", "Up to 11 eV, the mean ε₂, smoothed, has peaks of 3.4 at 4.0 eV, 4.5 at 6.1 eV, 6.1 at 7.8 eV and 6.0 at 9.8 eV."]}, "run_times": {"this_property": ["HSE06 single point with band energies (20 atoms, 32 k-points, bands at 1 k-point, spin-polarised): 63 s on 16 vCPUs (AMD EPYC).", "r²SCAN+U single point with independent-particle optics, 2 runs (20 atoms, 196 k-points, spin-polarised): 54 s (1 k-point for the optics, 70 empty bands) and 24 min (93 empty bands) on 16 vCPUs (AMD EPYC).", "Together these used 6.9 vCPU-hours."]}}